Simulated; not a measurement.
{"formula": "ZnPt3O8", "space_group": "R-3m", "property": "electric field gradients and quadrupole couplings", "method": {"name": "r²SCAN+rVV10", "program": "dft", "known_error": "In our tests on 74 crystals, none a known magnet or with a U, 83 quadrupole couplings lay typically 10% from the measured ones, but small ones can be far off, and in four salts with nearly degenerate d orbitals Fe's Mössbauer splittings were mostly 1.6 to 3 times too large."}, "notes": ["The gradients are for atoms at rest. Vzz is the tensor's principal value of largest size. A coupling is the size of eQVzz/h, for the isotope's tabulated quadrupole moment Q (Stone, IAEA, INDC(NDS)-0833, 2021). A site's number counts its element's sites in the structure's order.", "Spin–orbit coupling is left out, which can move the gradients at and beside Pt. In our tests it moved some heavy elements' by next to nothing, and Bi's in Bi₂Se₃ by over half.", "The gradients are those of the magnetic state, whose order, uneven filling of the orbitals or slight distortion can give a site a gradient or an asymmetry that the structure's symmetry forbids. Where it makes a site's atoms differ, the largest is given. An NQR line leaves out the hyperfine field of that order, which would split it.", "The remaining notes are on the crystal's structure and ground state.", "Without a U, r²SCAN+rVV10 can turn an insulating oxide or halide with moments into a metal.", "r²SCAN+rVV10 can give a metal moments that are too large, or that the real one lacks, and can choose the wrong order."], "caution": "Some of these results are doubtful; see the notes after them.", "structure": {"cell": {"a": 6.211, "c": 12.484}, "sites": [["Zn", "3a", 0, 0, 0], ["Pt", "9e", 0.5, 0, 0], ["O", "6c", 0, 0, 0.2561], ["O", "18h", 0.1599, 0.8401, 0.593]], "relaxed_in": "r²SCAN+rVV10", "starting_structure": "a calculated one from the Alexandria database"}, "values": {"sites": {"Zn": {"Vzz_1e21_V_per_m2": 3.72, "asymmetry": 0.0, "Vzz_axis": "along c", "isotope": "67Zn", "quadrupole_coupling_size_MHz": 11.0, "highest_NQR_line_MHz": 3.29}, "Pt": {"Vzz_1e21_V_per_m2": null}, "O1": {"Vzz_1e21_V_per_m2": -7.81, "asymmetry": 0.0, "isotope": "17O", "quadrupole_coupling_size_MHz": 4.84, "highest_NQR_line_MHz": 1.45}, "O2": {"Vzz_1e21_V_per_m2": 6.69, "asymmetry": 0.75, "isotope": "17O", "quadrupole_coupling_size_MHz": 4.14, "highest_NQR_line_MHz": 1.14}}}, "ground_state": {"method": "r²SCAN+rVV10", "program": "dft", "energy_above_hull_meV_per_atom": 160, "magnetic_order": "ferromagnetic"}, "notes_on_the_results": {"notes": ["In 10²¹ V/m², Vzz comes out as +12.1 (asymmetry 0.25) at Pt. That isn't given as a value, since it's what is left of large parts that cancel, on which our codes have disagreed.", "At O1 and O2, a coarser mesh of k-points may change the gradient by up to a quarter, or by 0.04 × 10²¹ V/m² where it is small."]}, "run_times": {"this_property": ["r²SCAN+rVV10 single point with electric field gradients, 2 runs (12 atoms, spin-polarised): 19 s (676 k-points) and 37 s (1,500 k-points) on 16 vCPUs (AMD EPYC)."]}}